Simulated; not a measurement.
{"formula": "SmAuGe", "space_group": "P6_3mc", "property": "orbital make-up of the electronic states", "method": {"name": "r²SCAN, with Löwdin's projections of the states", "program": "our DFT code", "known_error": "In our tests on 61 crystals, our DFT code and VASP agreed within 0.05 eV on a centre and 1 point on a share nine times in ten, but another choice of orbitals often changes a share by 10 to 60% of itself, and typically moves a centre by 0.1 eV, or by 0.3 for an early metal's d and 0.7 for a metal's p."}, "notes": ["Our DFT code projects the states on free atoms' orbitals, made orthogonal by Löwdin's method, and our own script averages over energy, so counts and shares are approximate.", "A shell's centre is the mean energy of the middle 80% of its filled states, over all its element's atoms, and its marks are the means around their 10% and 90% points. Its count includes its share of the bonds, so a formally empty shell has one too.", "Energies are from the Fermi level, and states are counted down to −12 eV, or −17 for Sm 5d, Ge 4s and Ge 4p. A shell may have gaps between its marks, so its centre is a mean and needn't be a level. Weight in a distant band can pull a mark far out, and the centre too.", "Densities of states are of both spins, and are converged to about 5%, except beside narrow peaks and in dips. Those at the Fermi level are averaged over about 0.1 eV, so beside a steep edge they take in its tail.", "The rest of the states lies in shells that aren't named, such as most elements' outer s, or in no orbital, as between the atoms. Most metals' empty p shells aren't projected on, so their neighbours' counts and shares take in part of that weight.", "The d shell of Sm is wide enough to take in part of the neighbours' states, so its weight in the filled states and at the Fermi level can be too high.", "These states are calculated without spin–orbit coupling, which would split Au 5d.", "The remaining notes are on the crystal's structure and ground state.", "Sm is calculated as trivalent, with its 4f electrons held in the core, so their moment and levels are left out. Its PAW file is pslibrary's, regenerated with an added f projector that was set by agreement with VASP.", "The ground state's values with spin–orbit coupling are our DFT code's without it, plus the changes that VASP finds in r²SCAN, since our DFT code can't add it with our PAW files that hold 4f electrons in the core."], "caution": "The crystal's structure or ground state is in some doubt; see the notes after the results.", "structure": {"cell": {"a": 4.435, "c": 7.713}, "sites": [["Sm", "2a", 0, 0, 0], ["Au", "2b", "1/3", "2/3", 0.2269], ["Ge", "2b", "1/3", "2/3", 0.7843]], "relaxed_in": "r²SCAN", "starting_structure": "a calculated one from the Materials Project"}, "values": {"filled_shells": {"Sm 5d": {"electrons_per_atom": 2.1, "centre_eV": -3.28, "lower_mark_eV": -8.0, "upper_mark_eV": -1.1}, "Au 5d": {"electrons_per_atom": 9.5, "centre_eV": -5.68, "lower_mark_eV": -6.5, "upper_mark_eV": -4.4}, "Ge 4s": {"electrons_per_atom": 1.4, "centre_eV": -9.28, "lower_mark_eV": -10.4, "upper_mark_eV": -4.0}, "Ge 4p": {"electrons_per_atom": 3.2, "centre_eV": -3.2, "lower_mark_eV": -6.5, "upper_mark_eV": -1.3}}, "states_at_the_fermi_level_per_eV_per_atom": 0.21, "mean_states_per_eV_per_atom_in_ranges_from_the_fermi_level": {"−1.5 to 0 eV": 0.3, "−0.3 to 0 eV": 0.068, "0 to 0.3 eV": 0.82, "0 to 1.5 eV": 0.51}, "shares_at_the_fermi_level_percent": {"Sm 5d": 64, "Ge 4p": 14, "Au 5d": 5, "Ge 4s": 1, "the rest": 15}, "states_at_the_fermi_level_per_eV_per_atom_of_its_element": {"Sm 5d": 0.42, "Au 5d": 0.032, "Ge 4s": 0.008, "Ge 4p": 0.09}}, "ground_state": {"method": "r²SCAN", "program": "our DFT code", "energy_above_hull_meV_per_atom": 0, "magnetic_order_without_4f_moments": "none"}, "notes_on_the_results": {"notes": ["Within 1.5 eV of the Fermi level the density of states, per eV and atom and averaged over about 0.1 eV, is highest (1.09) at the lower end of that range. Within 1.5 eV of the Fermi level it is lowest (0.049) at −0.20 eV.", "The remaining notes are on the crystal's structure and ground state.", "Learned potentials relaxed some other structures of this formula and put them higher, and DFT didn't calculate them, so one may still be lower."]}, "run_times": {"this_property": ["Our DFT code, r²SCAN single point with density of states (6 atoms, 405 k-points, 2,601-point k-mesh for the density of states): 48 s on 4 vCPUs (AMD EPYC)."]}}